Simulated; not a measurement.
{"formula": "C6H4N6", "space_group": "P2_1/c", "property": "spin–orbit splittings at the band edges", "method": {"name": "r²SCAN with spin–orbit coupling", "program": "dft", "known_error": "In our tests on 11 semiconductors with no atom heavier than tellurium, r²SCAN's split-off energies were typically 5% under the measured ones (in Carrier and Wei, arXiv:cond-mat/0403409), while its gaps are usually too narrow, and its spin splittings have had only one test against measurement (Sakano et al., arXiv:1205.3005)."}, "notes": ["The bands, and so the gap, were made self-consistent with spin–orbit coupling, with no atom moved.", "The crystal has an inversion, which with time reversal keeps every level twofold, so no band's spins are split.", "The remaining notes are on the crystal's structure and ground state.", "In a crystal of molecules, the gap in r²SCAN+rVV10 was typically 35 to 45% narrower than by G₀W₀ in our tests."], "structure": {"cell": {"a": 6.686, "b": 19.95, "c": 5.15, "beta": 97.53}, "sites": [["C", "4e", 0.0117, 0.1789, 0.2459], ["C", "4e", 0.0179, 0.5886, 0.8501], ["C", "4e", 0.1507, 0.0868, 0.5172], ["C", "4e", 0.156, 0.68, 0.1212], ["C", "4e", 0.1653, 0.1325, 0.3131], ["C", "4e", 0.1709, 0.6347, 0.9189], ["H", "4e", 0.0242, 0.2141, 0.0886], ["H", "4e", 0.0298, 0.5535, 0.692], ["H", "4e", 0.2746, 0.7164, 0.1754], ["H", "4e", 0.3023, 0.6345, 0.8164], ["N", "4e", 0.3009, 0.0022, 0.7566], ["N", "4e", 0.3067, 0.5371, 0.4158], ["N", "4e", 0.3137, 0.0423, 0.5788], ["N", "4e", 0.3393, 0.1278, 0.1871], ["N", "4e", 0.3647, 0.169, 0.018], ["N", "4e", 0.4092, 0.2031, 0.859]], "relaxed_in": "r²SCAN+rVV10", "starting_structure": "a measured one from the Crystallography Open Database"}, "values": {"r²SCAN_gap_without_the_coupling_eV": 3.09, "r²SCAN_gap_with_the_coupling_eV": 3.09, "valence_top_at": "Γ", "conduction_bottom_at": "Γ", "valence_spin_splitting_meV": 0, "valence_spin_splitting_coefficient_α_eV_Å": 0, "conduction_spin_splitting_meV": 0, "conduction_spin_splitting_coefficient_α_eV_Å": 0}, "ground_state": {"method": "r²SCAN+rVV10", "program": "dft", "energy_above_hull_meV_per_atom": 444, "magnetic_order": "none"}, "notes_on_the_results": {"notes": ["Without the coupling, neither edge is a threefold level that lies clear of the other bands, so no split-off energy is given."]}, "run_times": {"this_property": ["r²SCAN single point, 2 runs (64 atoms): 14 s (16 k-points) and 30 s (56 k-points) on 16 vCPUs (Intel Xeon).", "r²SCAN single point with band energies, 2 runs (64 atoms, 16 k-points): 18 s (bands at 5 k-points) and 24 s (bands at 51 k-points) on 16 vCPUs.", "r²SCAN+SOC single point with band energies (64 atoms, 16 k-points, with a search for the band edges over many further k-points): 37 s on 16 vCPUs (Intel Xeon).", "Together these used 33 vCPU-minutes."]}}